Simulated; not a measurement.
{"formula": "NbFe2", "space_group": "P6_3/mmc", "property": "surface energy and work function", "of": {"face": "(1 0 -1 0)", "termination": "Nb2Fe, with 2 Fe at 0.70 Å beneath it as cut"}, "method": {"name": "r²SCAN on a slab", "program": "dft", "known_error": "In our r²SCAN tests on four faces of Fe and Ni, work functions were 0.25 to 1.0 eV too low, and Fe's mean surface energy matched measurement; other magnets' are untested."}, "notes": ["The slab was started in the crystal's magnetic order, and no other was tried at the face.", "The surface stress is rough: in our test on one face of a metal, it went from 0.8 to 1.9 N/m with the mesh and the thickness.", "The moments are sizes, for each element's outermost atoms, however deep those lie. Each is within a sphere whose radius is about 0.4 of its atom's shortest bond, so a change in that bond at the face changes the value by that alone.", "The cut breaks 41.1 Nb–Fe (2.81 to 2.89 Å), 10.3 Fe–Fe (2.41 Å) and 10.3 Nb–Nb (2.96 Å) bonds per nm², for the two new faces together.", "The slab is bare and stoichiometric. A learned potential (PET-OMat) chose its cut and starting positions, from which r²SCAN relaxed it. A reconstruction may have been missed, and no other thickness was tried.", "The remaining notes are on the crystal's structure and ground state.", "r²SCAN puts the magnetic metals Cr, Fe and Co too low in energy beside many of their compounds, so one that has been made can seem unstable, most of all where that element is among its competing phases.", "r²SCAN can give a metal moments that are too large, or that the real one lacks, and can choose the wrong order."], "values": {"surface_energy_J_per_m2": 2.64, "work_function_eV": 4.2, "tensile_surface_stress_averaged_over_directions_N_per_m": 2.0, "outer_atoms_move_out_from_slab_middle_A": {"Nb": -0.19, "Fe": 0.08}, "moment_within_spheres_of_topmost_atoms_μB": {"Fe": 3.09}, "their_moment_within_spheres_in_the_crystal_μB": {"Fe": 2.54}}, "structure": {"cell": {"a": 4.889, "c": 7.955}, "sites": [["Nb", "4f", "1/3", "2/3", 0.0569], ["Fe", "2a", 0, 0, 0], ["Fe", "6h", 0.8311, 0.6622, 0.25]], "relaxed_in": "r²SCAN", "starting_structure": "a calculated one from the Materials Project", "slab": {"atoms": 36, "thickness_A": 12.7, "surface_cell": {"a": 4.89, "b": 7.95, "gamma": 90.0}}}, "ground_state": {"method": "r²SCAN", "program": "dft", "energy_above_hull_meV_per_atom": 3, "magnetic_order": "ferromagnetic"}, "run_times": {"this_property": ["The learned potential PET-OMat, first guess at the structure, which DFT may not use (12 atoms): 7 s on 4 vCPUs (AMD EPYC).", "The learned potential PET-OMat, screening and relaxations of candidate slabs, 3 runs (at most 96 atoms): from 44 s (1 face) to 2.2 min (12 faces) on 16 vCPUs, summing to 4.1 min.", "r²SCAN relaxation in a fixed cell, 4 runs (spin-polarised, cell with vacuum): from 37 s (24 atoms, 64 k-points, 6 steps) to 12 min (72 atoms, 16 k-points, 6 steps) on 16 vCPUs, summing to 19 min.", "r²SCAN single point, 8 runs (spin-polarised): from 19 s (12 atoms, 1,296 k-points) to 10 min (72 atoms, 36 k-points, cell with vacuum) on 16 vCPUs (Intel Xeon), summing to 26 min.", "Together these used 13 vCPU-hours.", "These runs were for 4 cuts of its faces together."]}}